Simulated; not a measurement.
{"formula": "Ba2In2Al", "space_group": "C2/m", "property": "relaxed structure and formation energy", "method": {"name": "r²SCAN", "program": "dft", "known_error": "On alloys and other crystals with few anions or none in our tests, it missed measured formation enthalpies by 0.05 eV per atom and volumes by 1.5% on average. Its competing phases and elements may have used any of our builds. Put on one zero, their energies agreed within 0.13 meV per atom in nine of ten, but about one magnetic run in fifty ended in another state."}, "notes": ["A learned potential took the relaxation's first steps, and DFT finished it. No distortion of lower symmetry was looked for, except any that an order of spins or orbitals brings, so the crystal may be unstable against one.", "The hull is built from a list of measured and predicted phases of these elements, in the same method. Most of those were relaxed by a learned potential and then loosely by DFT, which in a few left the potential's cell as it was.", "The states at the Fermi level are averaged over about 0.1 eV.", "A label such as Ba1 counts that element's sites, in the structure's order.", "The formation energy is relative to bcc Ba, tetragonal In and fcc Al.", "Our list of phases has no other structure of this formula, so none was compared."], "structure": {"cell": {"a": 13.159, "b": 4.784, "c": 12.54, "beta": 117.2}, "sites": [["Ba", "4i", 0.0033, 0, 0.1563], ["Ba", "4i", 0.1907, 0, 0.6136], ["In", "4i", 0.3172, 0, 0.9418], ["In", "4i", 0.4848, 0, 0.6176], ["Al", "4i", 0.3034, 0, 0.1654]], "relaxed_in": "r²SCAN", "before_relaxation": {"source": "a calculated one from the Alexandria database", "space_group": "C2/m", "cell": {"a": 13.147, "b": 4.786, "c": 12.619, "beta": 116.81}, "sites": [["Ba", "4i", 0.0051, 0, 0.1582], ["Ba", "4i", 0.1905, 0, 0.6145], ["In", "4i", 0.3187, 0, 0.9431], ["In", "4i", 0.4827, 0, 0.6174], ["Al", "4i", 0.3034, 0, 0.1663]]}}, "values": {"formation_energy_eV_per_atom": -0.493, "energy_above_hull_meV_per_atom": 24, "cohesive_energy_eV_per_atom": 2.99, "band_gap_eV": 0.0, "states_at_fermi_level_per_eV_per_atom": 0.44, "unenhanced_sommerfeld_coefficient_mJ_per_K2_per_mol_of_atoms": 1.03, "density_g_per_cm3": 5.03, "volume_Å3_per_atom": 35.11, "magnetic_order": "none", "dimensions_of_bonding": 3, "is_polar": false, "nearest_neighbours_Å": {"In–Al": 2.85, "Ba–Al": 3.6, "Ba–In": 3.6}, "neighbours": {"Ba1": "4 Al (2 at 3.60, 1 at 3.90 and 1 at 4.20 Å), 7 In at 3.60 to 3.93 Å and 3 Ba (1 at 3.88 and 2 at 4.43 Å)", "Ba2": "6 In at 3.63 to 3.85 Å, 2 Al at 3.64 Å and 5 Ba (2 at 4.43, 1 at 4.50 and 2 at 4.51 Å)", "In1": "3 Al (2 at 2.85 and 1 at 2.89 Å), 6 Ba at 3.60 to 3.93 Å and 2 In at 3.65 Å", "In2": "1 Al at 2.87 Å, 1 In at 3.15 Å (Al–In–In 114°) and 7 Ba at 3.63 to 3.85 Å", "Al": "4 In (2 at 2.85, 1 at 2.87 and 1 at 2.89 Å) and 5 Ba (2 at 3.60, 2 at 3.64 and 1 at 3.90 Å)"}, "lowest_mixture_of_other_formulas": [{"formula": "BaIn", "space_group": "Cmcm", "share_of_atoms": 0.38, "formation_energy_eV_per_atom": -0.579, "structure_is_from": "the Materials Project"}, {"formula": "BaIn2", "space_group": "Imma", "share_of_atoms": 0.315, "formation_energy_eV_per_atom": -0.655, "structure_is_from": "the Materials Project"}, {"formula": "Ba21Al40", "space_group": "P31m", "share_of_atoms": 0.305, "formation_energy_eV_per_atom": -0.298, "structure_is_from": "the Materials Project"}], "energy_above_that_mixture_meV_per_atom": 24}, "notes_on_the_results": {"notes": ["The relaxed crystal is itself among the listed phases, one from Alexandria.", "No moments survive from a start with parallel spins."]}, "run_times": {"relaxation_and_ground_state": ["The learned potential PET-MAD, first guess at the structure, which DFT may not use (10 atoms): 13 s on 4 vCPUs (AMD EPYC).", "r²SCAN single point, 2 runs (10 atoms): 11 s (120 k-points, light settings) and 40 s (30 k-points, spin-polarised) on 4 vCPUs (AMD EPYC).", "r²SCAN single point (10 atoms, 120 k-points, spin-polarised, light settings): 11 s on 16 vCPUs (AMD EPYC).", "r²SCAN relaxation, 3 runs (10 atoms): from 16 s (135 k-points, 6 steps) to 18 s (288 k-points, 4 steps) on 16 vCPUs (AMD EPYC), summing to 52 s.", "r²SCAN single point with band energies (10 atoms, 128 k-points, bands at 182 k-points): 19 s on 16 vCPUs (AMD EPYC).", "Together these used 26 vCPU-minutes."]}}